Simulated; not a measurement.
{"formula": "La2RhSi3", "space_group": "P6/mmm", "property": "surface energy and work function", "of": {"face": "(1 0 -1 0)", "termination": "half a plane of La, with 2 Si at 1.20 Å beneath it as cut"}, "method": {"name": "r²SCAN on a slab", "program": "dft", "known_error": "In our r²SCAN tests, work functions were 0.2 eV too low on average and up to 0.7 (37 faces of 16 crystals), and five elements' mean surface energies within 21% of measurement; compounds' are untested."}, "notes": ["The surface stress is rough: in our test on one face of a metal, it went from 0.8 to 1.9 N/m with the mesh and the thickness.", "The cut leaves half of one plane on each side, and a face that ends in a whole plane can have very different values.", "The cut breaks 27.6 La–Si (3.24 Å), 5.5 La–Rh (3.24 Å) and 5.5 Si–Si (2.39 Å) bonds per nm², for the two new faces together.", "The slab is bare and stoichiometric. A learned potential (PET-OMat) chose its cut and starting positions, from which r²SCAN relaxed it. A reconstruction may have been missed, and no other thickness was tried."], "structure": {"cell": {"a": 8.293, "c": 4.37}, "sites": [["La", "1a", 0, 0, 0], ["La", "3f", 0.5, 0, 0], ["Rh", "2d", "1/3", "2/3", 0.5], ["Si", "6m", 0.1667, 0.3334, 0.5]], "relaxed_in": "r²SCAN", "starting_structure": "a calculated one from the Materials Project", "slab": {"atoms": 48, "thickness_A": 14.4, "surface_cell": {"a": 8.29, "b": 8.74, "gamma": 90.0}}}, "values": {"surface_energy_J_per_m2": 1.58, "work_function_eV": 2.6, "tensile_surface_stress_averaged_over_directions_N_per_m": 0.0, "outer_atoms_move_out_from_slab_middle_A": {"La": {"least": -0.35, "greatest": -0.18}}}, "ground_state": {"method": "r²SCAN", "program": "dft", "energy_above_hull_meV_per_atom": 0, "magnetic_order": "none"}, "notes_on_the_results": {"notes": ["The remaining notes are on the crystal's structure and ground state.", "The crystal's relaxation began in space group P6_3/mmc with 24 atoms in the primitive cell, and ended within 0.03 Å of the higher symmetry of space group P6/mmm."]}, "run_times": {"this_property": ["The learned potential PET-OMat, first guess at the structure, which DFT may not use (12 atoms): 11 s on 4 vCPUs (AMD EPYC).", "The learned potential PET-OMat, screening and relaxations of candidate slabs, 3 runs (at most 112 atoms): from 26 s (1 face) to 2.3 min (11 faces) on 16 vCPUs (AMD EPYC), summing to 3.8 min.", "r²SCAN relaxation in a fixed cell, 4 runs (cell with vacuum, 6 steps): from 29 s (36 atoms, 25 k-points) to 65 s (48 atoms, 15 k-points) on 16 vCPUs (AMD EPYC), summing to 3.1 min.", "r²SCAN single point, 6 runs: from 30 s (36 atoms, 49 k-points, cell with vacuum) to 63 s (48 atoms, 49 k-points, cell with vacuum) on 16 vCPUs (AMD EPYC), summing to 4.2 min.", "r²SCAN single point (12 atoms, 735 k-points): 24 s on 4 vCPUs (AMD EPYC).", "Together these used 3.0 vCPU-hours.", "These runs were for 4 cuts of its faces together."]}}